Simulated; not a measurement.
{"formula": "Rb2LiCu3F12", "space_group": "R-3m", "property": "altermagnetism and spin splitting", "method": {"name": "r²SCAN", "program": "dft", "known_error": "Its classing of a given order agreed with a second analysis for all 137 antiferromagnets in our tests, so it is as sure as the calculated order and structure."}, "notes": ["These values belong to the calculated collinear order, which may well not be the real one, and another order would have others.", "The remaining notes are on the crystal's structure and ground state.", "r²SCAN can choose the wrong magnetic order, or give one to a crystal that really has none."], "caution": "The crystal's structure or ground state is in some doubt; see the notes after the results.", "structure": {"cell": {"a": 7.1, "c": 17.269}, "sites": [["Rb", "6c", 0, 0, 0.3681], ["Li", "3a", 0, 0, 0], ["Cu", "9d", 0.5, 0, 0.5], ["F", "18h", 0.1304, 0.8696, 0.1862], ["F", "18h", 0.1384, 0.8616, 0.9381]], "relaxed_in": "r²SCAN", "starting_structure": "a calculated one from the Alexandria database"}, "values": {"is_altermagnet": false, "largest_spin_moment_within_a_sphere_μB": 1.17}, "ground_state": {"method": "r²SCAN", "program": "dft", "energy_above_hull_meV_per_atom": 4, "magnetic_order": "antiferromagnetic"}, "notes_on_the_results": {"notes": ["In the calculated order, spins are opposed in 2/3 of the Cu–Cu pairs at 3.55 Å. The real crystal's pattern can be another.", "It isn't an altermagnet, since a translation takes one spin's atoms to the other's, which makes the two spins' bands the same at every k-point. None of the orders that were searched is one.", "The remaining notes are on the crystal's structure and ground state.", "In rougher runs, whose k-points may differ, another magnetic order lies only 0.6 meV per Cu above the one that is given, and has a gap in r²SCAN that is about 0.4 eV narrower.", "A non-collinear magnetic order, of which none was calculated, is likely to be lower.", "In its magnetic order, a distortion shifts atoms by up to 0.05 Å, which is averaged out in the structure that is given.", "Without a U, the gap in r²SCAN of a compound with moments on an open d shell can be several times too narrow."]}}